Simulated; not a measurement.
{"formula": "Sc3IrC4", "space_group": "C2/m", "property": "relaxed structure and formation energy", "method": {"name": "r²SCAN", "program": "dft", "known_error": "On alloys and other crystals with few anions or none in our tests, it missed measured formation enthalpies by 0.05 eV per atom and volumes by 1.5% on average. Its competing phases and elements may have used any of our builds. Put on one zero, their energies agreed within 0.13 meV per atom in nine of ten, but about one magnetic run in fifty ended in another state."}, "notes": ["A learned potential took the relaxation's first steps, and DFT finished it. No distortion of lower symmetry was looked for, except any that an order of spins or orbitals brings, so the crystal may be unstable against one.", "The values with spin–orbit coupling rest on a further run, with no atom moved. All the others leave it out.", "The hull is built from a list of measured and predicted phases of these elements, in the same method. Most of those were relaxed by a learned potential and then loosely by DFT, which in a few left the potential's cell as it was.", "In our tests the cohesive energies of 22 transition metals missed by 0.4 eV per atom on average, and a compound carries its elements' errors in proportion.", "The states at the Fermi level are averaged over about 0.1 eV.", "A label such as Sc1 counts that element's sites, in the structure's order.", "The formation energy is relative to hcp Sc (ferromagnetic in r²SCAN, unlike the real metal; the moments lower that metal by about 40 meV per Sc atom), fcc Ir and graphite."], "structure": {"cell": {"a": 5.606, "b": 12.228, "c": 5.605, "beta": 104.78}, "sites": [["Sc", "4g", 0, 0.1896, 0], ["Sc", "4h", 0, 0.3087, 0.5], ["Sc", "4i", 0.238, 0, 0.7629], ["Ir", "4i", 0.271, 0, 0.2713], ["C", "8j", 0.081, 0.3713, 0.9186], ["C", "8j", 0.0816, 0.1277, 0.4188]], "relaxed_in": "r²SCAN", "before_relaxation": {"source": "a measured one from the Crystallography Open Database", "space_group": "C2/m", "cell": {"a": 5.6, "b": 12.241, "c": 5.599, "beta": 105.35}, "sites": [["Sc", "4g", 0, 0.1895, 0], ["Sc", "4h", 0, 0.3085, 0.5], ["Sc", "4i", 0.239, 0, 0.7621], ["Ir", "4i", 0.271, 0, 0.2712], ["C", "8j", 0.0808, 0.3709, 0.9187], ["C", "8j", 0.0815, 0.1281, 0.4184]]}}, "values": {"formation_energy_eV_per_atom": -0.627, "energy_above_hull_meV_per_atom": 0, "cohesive_energy_eV_per_atom": 6.83, "band_gap_eV": 0.0, "states_at_fermi_level_per_eV_per_atom": 0.17, "unenhanced_sommerfeld_coefficient_mJ_per_K2_per_mol_of_atoms": 0.4, "density_g_per_cm3": 6.71, "volume_Å3_per_atom": 11.61, "magnetic_order": "none", "formation_energy_with_spin_orbit_eV_per_atom": -0.625, "band_gap_with_spin_orbit_eV": 0.0, "states_at_fermi_level_with_spin_orbit_per_eV_per_atom": 0.17, "dimensions_of_bonding": 3, "is_polar": false, "nearest_neighbours_Å": {"C–C": 1.44, "Ir–C": 2.17, "Sc–C": 2.33}, "neighbours": {"Sc1": "6 C (2 at 2.34, 2 at 2.39 and 2 at 2.40 Å), 2 Ir at 2.97 Å and 8 Sc at 3.13 to 3.42 Å", "Sc2": "6 C (2 at 2.33 and 4 at 2.40 Å), 2 Ir at 2.82 Å and 8 Sc at 3.15 to 3.42 Å", "Sc3": "8 C (4 at 2.40, 2 at 2.46 and 2 at 2.47 Å), 4 Ir at 2.81 Å and 6 Sc at 3.13 to 3.43 Å", "Ir": "4 C (2 at 2.17 and 2 at 2.18 Å) and 8 Sc (4 at 2.81, 2 at 2.82 and 2 at 2.97 Å)", "C1": "1 C at 1.44 Å, 1 Ir at 2.18 Å and 5 Sc at 2.34 to 2.47 Å", "C2": "1 C at 1.45 Å, 1 Ir at 2.17 Å and 5 Sc (1 at 2.33, 3 at 2.40 and 1 at 2.46 Å)"}, "shortest_distances_of_other_pairs_Å": {"Ir–Ir": 3.13}, "lowest_mixture_of_other_formulas": [{"formula": "Sc3C4", "space_group": "P4/mnc", "share_of_atoms": 0.583, "formation_energy_eV_per_atom": -0.554, "structure_is_from": "the Materials Project"}, {"formula": "ScIr", "space_group": "Pm-3m", "share_of_atoms": 0.25, "formation_energy_eV_per_atom": -1.122, "structure_is_from": "the Materials Project"}, {"formula": "C", "share_of_atoms": 0.167}], "energy_above_that_mixture_meV_per_atom": -23}, "measured": ["Measured at an unlisted temperature: a = 5.600 Å, b = 12.241 Å, c = 5.599 Å and β = 105.35° (Vogt et al., Solid State Sciences 7, 1003, 2005; COD 1536114). The relaxed volume is 0.4% larger. In the measured cell, the relaxed fractional coordinates put every atom within 0.01 Å of its measured place.", "Measured: volume 11.57 Å³/atom (diffraction)."], "notes_on_the_results": {"notes": ["Through their 6 C, Sc1 and Sc2 each share edges with 10 Sc and 2 Ir, and corners with 4 Sc (Sc–C–Sc 151 to 155°) and 2 Ir. Through its 8 C, Sc3 shares faces with 2 Sc, edges with 8 Sc and 4 Ir, and corners with 8 Sc. Through its 4 C, Ir shares edges with 8 Sc, and corners with 4 Sc.", "Another structure of this formula, one from the Materials Project in space group Immm, lies 4 meV per atom above the crystal, which counts as a tie, and has nearly the same volume.", "The relaxed crystal is itself among the listed phases, one from the Materials Project, and the Materials Project or the COD lists a sample in its space group.", "No lower state came from starting with parallel or opposed spins.", "It has no gap, as the valence and conduction bands overlap, by at least 0.30 eV.", "With spin–orbit coupling it has no gap, as the valence and conduction bands overlap by at least 0.26 eV. Without it there is none, as they overlap by at least 0.30 eV. The two overlaps come from different k-points, so a change in them needn't all be the coupling's."]}, "run_times": {"relaxation_and_ground_state": ["r²SCAN single point, 6 runs (16 atoms): from 12 s (200 k-points, light settings) to 35 s (480 k-points) on 4 vCPUs, summing to 2.1 min.", "r²SCAN single point, 4 runs (16 atoms, light settings): from 5 s (240 k-points) to 33 s (200 k-points, spin-polarised) on 16 vCPUs, summing to 64 s.", "r²SCAN single point, 4 runs (32 atoms, 120 k-points, spin-polarised, light settings): 3 to 4 s each on one H100 GPU, summing to 14 s.", "r²SCAN relaxation (16 atoms, 240 k-points, 8 steps): 27 s on 16 vCPUs (Intel Xeon).", "r²SCAN single point with band energies (16 atoms, 270 k-points, bands at 335 k-points): 15 s on 16 vCPUs (AMD EPYC).", "r²SCAN single point with band energies (16 atoms, 270 k-points, bands at 1,180 k-points): 4 s on one H100 GPU.", "r²SCAN single point with band energies, 2 runs (16 atoms, 270 k-points): 16 s (bands at 35 k-points) and 42 s (bands at 20 k-points) on 4 vCPUs.", "r²SCAN single point with density of states (16 atoms, 5×5×5 k-mesh, 10×10×10 k-mesh for the density of states): 8 s on 16 vCPUs (AMD EPYC).", "r²SCAN+SOC single point with density of states (16 atoms, 5×5×5 k-mesh, 10×10×10 k-mesh for the density of states): 46 s on 16 vCPUs (Intel Xeon).", "r²SCAN+SOC single point with band energies (16 atoms, 5×5×5 k-mesh, bands at 14 k-points): 18 s on 16 vCPUs (AMD EPYC).", "Together these used 60 vCPU-minutes and 18 s of an H100."]}}